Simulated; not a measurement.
{"series": "Responses to fields and strains: ZrO2 with 2n La on cation sites and n anion vacancies, in a cell of 32 formula units, as a (001) film at +2% strain", "what_changes": "the number n", "about": "These values are gathered from the members' own records, and the series may have further members that aren't given here. A pair of members is compared in the methods that have both. The methods disagree on it if two put it in opposite orders, each by more than any stated margin, and it's otherwise too close to tell if one is within that margin. Signs are counted likewise. A percentage is null where the mean size is within the margin. Agreement between methods doesn't show that they're right.", "quantities": [{"quantity": "the polar phase's static permittivity normal to the film", "methods_and_checks": ["DFT, for one domain at 0 K, from structures that the learned potential PET-MAD proposed. Each functional has its own relaxations. Against measurements, the static permittivity of stress-free cells in r²SCAN+rVV10 had errors of −31 to +145% (8 values) in HfO2 and its alloys and −11 to +27% (6 values) in ZrO2 and its alloys."], "members": [{"member": "n = 0 (Zr32O64)", "r²SCAN+rVV10": 28.6, "r²SCAN": 29.8, "PBEsol": 29.5, "LDA": 27.0}, {"member": "n = 1 (Zr30La2O63)", "r²SCAN+rVV10": 30.8, "r²SCAN": 32.4, "PBEsol": 31.8, "LDA": 29.1}, {"member": "n = 2 (Zr28La4O62)", "note": "In every method the polar cell lies 42 to 44% of the way from the pure phase to the tetragonal phase, so its piezoelectric constants can be far from an undistorted one's.", "r²SCAN+rVV10": 44.3, "r²SCAN": 46.3, "PBEsol": 50.6, "LDA": 42.8}], "agreement": {"margin": 0.4, "all methods": {"on_each_member's_sign": {"agree": 3, "disagree": 0}, "on_each_pair's_order": {"agree": 3, "disagree": 0}}, "r²SCAN against r²SCAN+rVV10": {"on_each_member's_sign": {"agree": 3, "disagree": 0}, "on_each_pair's_order": {"agree": 3, "disagree": 0}, "mean_difference": 1.6, "mean_absolute_difference_as_percent_of_the_mean_size": 4.6, "mean_absolute_difference_in_changes_between_members_as_percent_of_their_mean_size": 5.1}, "PBEsol against r²SCAN+rVV10": {"on_each_member's_sign": {"agree": 3, "disagree": 0}, "on_each_pair's_order": {"agree": 3, "disagree": 0}, "mean_difference": 2.73, "mean_absolute_difference_as_percent_of_the_mean_size": 7.9, "mean_absolute_difference_in_changes_between_members_as_percent_of_their_mean_size": 34.4}, "LDA against r²SCAN+rVV10": {"on_each_member's_sign": {"agree": 3, "disagree": 0}, "on_each_pair's_order": {"agree": 3, "disagree": 0}, "mean_difference": -1.6, "mean_absolute_difference_as_percent_of_the_mean_size": 4.6, "mean_absolute_difference_in_changes_between_members_as_percent_of_their_mean_size": 1.3}}}, {"quantity": "the polar phase's e33, in C/m²", "methods_and_checks": ["DFT, for one domain at 0 K, from structures that the learned potential PET-MAD proposed. Each functional has its own relaxations. Signs are for an axis along the polarisation, as counted from the fluorite structure. This quantity wasn't checked against measurements in HfO2 or ZrO2."], "members": [{"member": "n = 0 (Zr32O64)", "r²SCAN+rVV10": -2.28, "r²SCAN": -2.16, "PBEsol": -2.19, "LDA": -2.35}, {"member": "n = 1 (Zr30La2O63)", "r²SCAN+rVV10": -2.23, "r²SCAN": -2.16, "PBEsol": -2.14, "LDA": -2.27}, {"member": "n = 2 (Zr28La4O62)", "note": "In every method the polar cell lies 42 to 44% of the way from the pure phase to the tetragonal phase, so its piezoelectric constants can be far from an undistorted one's.", "r²SCAN": -0.54, "PBEsol": -0.68, "LDA": -0.56}]}, {"quantity": "the polar phase's d33 with its plane clamped, in pm/V", "methods_and_checks": ["DFT, for one domain at 0 K, from structures that the learned potential PET-MAD proposed. Each functional has its own relaxations. Signs are for an axis along the polarisation, as counted from the fluorite structure. This quantity wasn't checked against measurements in HfO2 or ZrO2."], "members": [{"member": "n = 0 (Zr32O64)", "r²SCAN+rVV10": -6.64, "r²SCAN": -6.19, "PBEsol": -6.59, "LDA": -6.95}, {"member": "n = 1 (Zr30La2O63)", "note": "Its own record lists a doubt. The polar phase's softest strain has a modulus of 52 GPa in r²SCAN+rVV10, 39 GPa in r²SCAN, 48 GPa in PBEsol and 63 GPa in LDA, so the constants d that involve it are uncertain.", "r²SCAN+rVV10": -7.05, "r²SCAN": -6.83, "PBEsol": -6.95, "LDA": -7.2}, {"member": "n = 2 (Zr28La4O62)", "note": "In every method the polar cell lies 42 to 44% of the way from the pure phase to the tetragonal phase, so its piezoelectric constants can be far from an undistorted one's. The polar phase's softest strain has a modulus of 38 GPa in r²SCAN+rVV10, 25 GPa in r²SCAN, 30 GPa in PBEsol and 45 GPa in LDA, so the constants d that involve it are uncertain.", "r²SCAN": -2.51, "PBEsol": -3.0, "LDA": -1.93}]}, {"quantity": "the tetragonal phase's static permittivity normal to the film, with its fourfold axis in the film's plane", "methods_and_checks": ["DFT, for one domain at 0 K, from structures that the learned potential PET-MAD proposed. Each functional has its own relaxations. Against measurements, the static permittivity of stress-free cells in r²SCAN+rVV10 had errors of −31 to +145% (8 values) in HfO2 and its alloys and −11 to +27% (6 values) in ZrO2 and its alloys."], "members": [{"member": "n = 0 (Zr32O64)", "note": "In every method the tetragonal cell has distorted with the cell's own period, and only 0% of the Hf and Zr that could have eight bonds keep them. That can halve its permittivity.", "r²SCAN+rVV10": 20.3, "r²SCAN": 20.7, "LDA": 19.7}, {"member": "n = 2 (Zr28La4O62)", "note": "In every method the tetragonal cell has distorted with the cell's own period, and only 29% of the Hf and Zr that could have eight bonds keep them. That can halve its permittivity.", "r²SCAN+rVV10": 36.0, "r²SCAN": 37.9, "PBEsol": 38.3, "LDA": 35.3}], "agreement": {"margin": 0.4, "all methods": {"on_each_member's_sign": {"agree": 2, "disagree": 0}, "on_each_pair's_order": {"agree": 1, "disagree": 0}}, "r²SCAN against r²SCAN+rVV10": {"on_each_member's_sign": {"agree": 2, "disagree": 0}, "on_each_pair's_order": {"agree": 1, "disagree": 0}, "mean_difference": 1.15, "mean_absolute_difference_as_percent_of_the_mean_size": 4.1, "mean_absolute_difference_in_changes_between_members_as_percent_of_their_mean_size": 9.6}, "LDA against r²SCAN+rVV10": {"on_each_member's_sign": {"agree": 2, "disagree": 0}, "on_each_pair's_order": {"agree": 1, "disagree": 0}, "mean_difference": -0.65, "mean_absolute_difference_as_percent_of_the_mean_size": 2.3, "mean_absolute_difference_in_changes_between_members_as_percent_of_their_mean_size": 0.6}}}, {"quantity": "the monoclinic phase's static permittivity normal to the film, with its long axis (when stress-free) in the film's plane and its twofold axis in the film's plane", "methods_and_checks": ["DFT, for one domain at 0 K, from structures that the learned potential PET-MAD proposed. Each functional has its own relaxations. Against measurements, the static permittivity of stress-free cells in r²SCAN+rVV10 had errors of −31 to +145% (8 values) in HfO2 and its alloys and −11 to +27% (6 values) in ZrO2 and its alloys."], "members": [{"member": "n = 0 (Zr32O64)", "r²SCAN+rVV10": 22.2, "r²SCAN": 22.6, "PBEsol": 23.3, "LDA": 22.0}, {"member": "n = 1 (Zr30La2O63)", "r²SCAN+rVV10": 23.6, "r²SCAN": 24.0, "PBEsol": 24.6, "LDA": 24.0}, {"member": "n = 2 (Zr28La4O62)", "r²SCAN+rVV10": 23.3, "r²SCAN": 24.0, "PBEsol": 24.2, "LDA": 22.6}], "agreement": {"margin": 0.2, "all methods": {"on_each_member's_sign": {"agree": 3, "disagree": 0}, "on_each_pair's_order": {"agree": 2, "disagree": 0, "too_close_to_tell": 1}}, "r²SCAN against r²SCAN+rVV10": {"on_each_member's_sign": {"agree": 3, "disagree": 0}, "on_each_pair's_order": {"agree": 2, "disagree": 0, "too_close_to_tell": 1}, "mean_difference": 0.5, "mean_absolute_difference_as_percent_of_the_mean_size": 2.2, "mean_absolute_difference_in_changes_between_members_as_percent_of_their_mean_size": 21.4}, "PBEsol against r²SCAN+rVV10": {"on_each_member's_sign": {"agree": 3, "disagree": 0}, "on_each_pair's_order": {"agree": 3, "disagree": 0}, "mean_difference": 1.0, "mean_absolute_difference_as_percent_of_the_mean_size": 4.3, "mean_absolute_difference_in_changes_between_members_as_percent_of_their_mean_size": 14.3}, "LDA against r²SCAN+rVV10": {"on_each_member's_sign": {"agree": 3, "disagree": 0}, "on_each_pair's_order": {"agree": 3, "disagree": 0}, "mean_difference": -0.167, "mean_absolute_difference_as_percent_of_the_mean_size": 1.9, "mean_absolute_difference_in_changes_between_members_as_percent_of_their_mean_size": 78.6}}}]}